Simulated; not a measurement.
{"material": "amorphous Si₆₈Al₂₂Ti₁₀ oxide", "family": "silicate glasses and oxynitrides", "design": {"base": "Si", "second": "Ti", "second_percent": 10, "third": "Al", "third_percent": 22, "fourth": null, "fourth_percent": 0, "nitrogen": 0}, "nominal_atomic_percent": {"Al": 7.61, "O": 65.4, "Si": 23.53, "Ti": 3.46}, "method": "One cell of this glass, which learned potentials quenched from the melt and DFT then relaxed. One cell's values scatter about the glass's. Springs kept the hot anions from pairing. So fast a quench leaves more disorder than a real glass has, and the composition may really crystallise or unmix. VASP then calculated the cells in r²SCAN+rVV10 at one k-point, without spin. A cell counts as relaxed if no force is over 0.15 eV/Å. A learned potential proposes how the ions follow a strain or a field, and directions in which it slides are pinned. That can leave one cell's modulus a fifth too high. The moduli are Voigt's averages, an upper bound. Neighbours are counted within 1.32 times the cation's usual distance to its three nearest anions, and their means are over the cations. The mean bond length averages each kind of bond's median. The formation energy is from the elements' crystals and molecules, whose runs had their own cutoff and k-meshes, with no correction. The electrons' responses are plain r²SCAN's. The spectrum is of independent electrons on a finer mesh, with the empty bands raised by HSE06's shift. Tauc's line is fitted where α is 30,000 to 100,000 per cm, and no gap is given where it ends well below the cells' lowest transitions. The index is at 633 nm, from ε∞ in a finite field, with that spectrum's dispersion.", "check_against_measurements": {"summary": "Against measurements on dense films and bulk glasses of oxides and oxynitrides, this method's mean error, and its root-mean-square error in a change, were: density 1% low and 5% (45 cases); Young's modulus 18% low and 21% (29 cases); index 1% high and 3% (34 cases); dielectric constant κ 3% low and 37% (76 cases); Tauc gap 13% low and 23% (31 cases, and 1 with no value). Over amorphous materials of all sorts, they were 1% high and 2% for 50 bond lengths, and 1% high and 13% for 53 coordination numbers. No formation energy or thermal conductivity was compared.", "properties": {"density": {"bar": "met", "least_change_taken_as_resolved": "12%"}, "Young's modulus": {"bar": "missed, with an error in a change of 21% (23% among films), against a bar of 11% and 64% for predicting no change", "least_change_taken_as_resolved": "26%"}, "refractive index": {"bar": "missed, with an error in a change of 4.1% among films, against a bar of 3.5% and 19% for predicting no change", "least_change_taken_as_resolved": "7%"}, "dielectric constant κ": {"bar": "missed, with an error in a change of 37% (45% among films), against a bar of 15% and 90% for predicting no change", "least_change_taken_as_resolved": "57%"}, "Tauc gap": {"bar": "missed, with an error in a change of 23%, against a bar of 9% and 39% for predicting no change", "least_change_taken_as_resolved": "26%"}, "mean bond length": {"bar": "missed, with an error in a change of 2.7% among films, against a bar of 2% and 22% for predicting no change", "least_change_taken_as_resolved": "4%"}, "mean coordination number": {"bar": "missed, with an error in a change of 13% (15% among films), against a bar of 10% and 69% for predicting no change", "least_change_taken_as_resolved": "17%"}}}, "atoms_in_the_cell": {"Al": 6, "O": 63, "Si": 23, "Ti": 4}, "density_g_per_cm3": 2.546, "youngs_modulus_gpa": 70.592, "mean_coordination": 4.061, "mean_bond_length_angstrom": 1.669, "formation_energy_ev_per_atom": -3.044, "bulk_modulus_gpa": 47.894, "shear_modulus_gpa": 28.139, "failures": [], "structure_from_the_learned_potential": {"cubic_cell_side_angstrom": 10.963, "positions_angstrom": {"Al": [[2.635, 6.178, 0.299], [7.687, 10.63, 7.728], [7.167, 9.493, 5.073], [9.523, 4.481, 9.56], [9.49, 8.115, 9.545], [5.096, 1.08, 9.097]], "O": [[1.666, 4.301, 5.582], [10.759, 1.808, 6.589], [7.93, 3.571, 2.423], [10.391, 8.002, 2.522], [0.416, 0.697, 2.399], [2.914, 5.941, 7.308], [10.841, 8.221, 5.024], [5.482, 6.593, 0.933], [0.553, 0.543, 8.832], [6.648, 0.163, 9.28], [6.686, 7.851, 5.059], [4.612, 8.245, 7.481], [3.825, 10.102, 5.673], [10.187, 0.317, 0.116], [1.762, 8.84, 3.115], [0.474, 5.789, 7.384], [9.514, 3.51, 8.154], [3.715, 4.01, 3.994], [8.214, 9.395, 9.102], [8.7, 9.713, 6.032], [1.817, 10.646, 0.045], [9.429, 6.268, 8.989], [1.325, 3.092, 3.111], [5.458, 4.068, 1.811], [4.806, 4.032, 6.342], [3.748, 7.238, 10.157], [6.335, 10.1, 6.603], [8.366, 1.189, 7.399], [9.067, 5.876, 6.285], [2.168, 0.713, 4.231], [2.856, 1.32, 1.807], [2.221, 0.932, 6.818], [4.216, 0.974, 10.575], [2.652, 4.871, 10.19], [10.074, 2.686, 1.297], [9.765, 5.314, 1.733], [8.781, 7.74, 0.135], [6.929, 10.297, 3.562], [0.159, 4.308, 10.187], [7.66, 7.03, 2.776], [10.936, 9.076, 9.821], [10.007, 8.04, 7.485], [8.814, 3.252, 5.666], [1.188, 6.294, 3.725], [5.256, 6.235, 3.471], [1.907, 2.314, 10.478], [7.242, 10.275, 0.817], [1.779, 3.614, 8.142], [5.447, 2.671, 8.528], [4.012, 8.862, 1.192], [5.937, 8.679, 10.251], [6.072, 2.961, 4.154], [8.389, 4.148, 10.808], [4.334, 10.847, 8.104], [6.354, 1.486, 2.016], [4.262, 1.705, 5.386], [5.279, 5.392, 8.548], [0.281, 10.189, 6.625], [7.247, 5.259, 4.714], [1.617, 7.559, 0.691], [3.243, 5.603, 1.85], [7.164, 4.372, 7.264], [8.819, 0.615, 2.373]], "Si": [[6.728, 6.634, 4.037], [5.663, 4.022, 7.726], [4.727, 9.792, 6.998], [1.693, 1.523, 2.932], [8.053, 4.649, 5.946], [4.887, 7.9, 0.212], [3.115, 0.603, 5.524], [7.28, 0.16, 2.235], [1.583, 3.748, 9.77], [4.86, 5.554, 2.063], [10.192, 9.083, 6.202], [9.032, 3.931, 1.299], [9.991, 6.392, 7.454], [0.589, 7.789, 3.619], [0.337, 10.588, 10.131], [2.774, 1.15, 0.201], [0.705, 0.664, 7.229], [7.049, 9.858, 10.249], [4.707, 3.193, 4.975], [10.081, 1.106, 1.533], [1.732, 4.835, 7.087], [6.437, 3.014, 2.58], [9.314, 2.424, 7.001]], "Ti": [[4.124, 6.71, 8.324], [9.114, 7.015, 1.719], [2.2, 9.036, 1.38], [2.01, 4.612, 3.836]]}}, "structure_relaxed_by_dft": {"cubic_cell_side_angstrom": 10.94, "positions_angstrom": {"Al": [[2.61, 6.211, 0.289], [7.68, 10.596, 7.7], [7.141, 9.462, 5.073], [9.482, 4.466, 9.532], [9.496, 8.096, 9.491], [5.1, 1.078, 9.085]], "O": [[1.628, 4.232, 5.553], [10.749, 1.821, 6.559], [7.921, 3.55, 2.43], [10.388, 7.994, 2.536], [0.415, 0.672, 2.397], [2.908, 5.888, 7.24], [10.859, 8.212, 5.038], [5.465, 6.562, 0.906], [0.532, 0.606, 8.845], [6.653, 0.166, 9.256], [6.644, 7.826, 5.054], [4.584, 8.196, 7.475], [3.806, 10.065, 5.674], [10.147, 0.271, 0.131], [1.799, 8.852, 3.144], [0.463, 5.753, 7.355], [9.474, 3.496, 8.125], [3.698, 3.989, 3.977], [8.226, 9.381, 9.07], [8.679, 9.672, 6.019], [1.818, 10.65, 0.047], [9.39, 6.235, 8.954], [1.313, 3.08, 3.067], [5.442, 4.046, 1.809], [4.786, 4.03, 6.327], [3.727, 7.262, 10.137], [6.317, 10.055, 6.602], [8.347, 1.177, 7.338], [9.042, 5.879, 6.229], [2.132, 0.728, 4.267], [2.865, 1.273, 1.835], [2.233, 0.924, 6.85], [4.22, 0.985, 10.562], [2.616, 4.951, 10.091], [10.043, 2.658, 1.277], [9.753, 5.304, 1.753], [8.818, 7.734, 0.124], [6.892, 10.256, 3.561], [0.139, 4.307, 10.169], [7.632, 7.041, 2.752], [0.01, 9.058, 9.761], [9.989, 8.01, 7.479], [8.793, 3.252, 5.622], [1.22, 6.292, 3.723], [5.212, 6.236, 3.441], [1.93, 2.37, 10.518], [7.228, 10.24, 0.82], [1.76, 3.575, 8.125], [5.445, 2.665, 8.506], [4.056, 8.874, 1.201], [5.958, 8.644, 10.206], [6.06, 2.942, 4.154], [8.359, 4.146, 10.795], [4.332, 10.801, 8.116], [6.33, 1.472, 2.009], [4.258, 1.69, 5.391], [5.26, 5.386, 8.544], [0.267, 10.179, 6.669], [7.213, 5.248, 4.661], [1.635, 7.614, 0.722], [3.216, 5.565, 1.811], [7.142, 4.379, 7.22], [8.793, 0.599, 2.393]], "Si": [[6.687, 6.63, 4.004], [5.648, 4.024, 7.707], [4.711, 9.746, 7.001], [1.684, 1.507, 2.94], [8.025, 4.649, 5.894], [4.897, 7.891, 0.199], [3.105, 0.596, 5.54], [7.253, 0.145, 2.237], [1.571, 3.767, 9.749], [4.831, 5.53, 2.037], [10.181, 9.065, 6.206], [9.018, 3.92, 1.305], [9.958, 6.36, 7.422], [0.624, 7.788, 3.626], [0.342, 10.57, 10.111], [2.78, 1.168, 0.219], [0.705, 0.688, 7.238], [7.059, 9.835, 10.221], [4.691, 3.179, 4.968], [10.05, 1.082, 1.538], [1.714, 4.788, 7.051], [6.426, 2.998, 2.578], [9.291, 2.42, 6.957]], "Ti": [[4.065, 6.67, 8.316], [9.111, 7.01, 1.72], [2.253, 9.077, 1.415], [1.994, 4.588, 3.818]]}}, "run_times": ["melt and quench on the learned potential PET-MAD-S 1.6 (with VASP's single points, to correct its pressure), 6 runs (96 to 104 atoms): 5,866 to 7,582 s each on 4 vCPUs (AMD EPYC).", "r²SCAN+rVV10 relaxation in VASP, 6 runs (96 to 104 atoms): 248 to 1,477 s each on 16 vCPUs (AMD EPYC, Intel Xeon).", "r²SCAN response to a field in VASP, 4 runs (101 to 104 atoms): 1,064 to 2,141 s each on 16 vCPUs (AMD EPYC, Intel Xeon).", "r²SCAN response to a field in VASP (again, by damped steps, as the Born charges had missed their sum rule), 4 runs (101 to 104 atoms): 1,565 to 2,637 s each on 16 vCPUs (AMD EPYC, Intel Xeon).", "r²SCAN+rVV10 force constants in VASP, 4 runs (101 to 104 atoms): 696 to 888 s each on 16 vCPUs (AMD EPYC, Intel Xeon).", "r²SCAN+rVV10 elastic constants in VASP, 6 runs (96 to 104 atoms): 738 to 1,617 s each on 16 vCPUs (AMD EPYC, Intel Xeon).", "HSE06 levels in VASP, 4 runs (101 to 104 atoms): 206 to 272 s each on 16 vCPUs (AMD EPYC, Intel Xeon).", "r²SCAN optical spectrum in VASP, 4 runs (101 to 104 atoms): 499 to 937 s each on 16 vCPUs (AMD EPYC, Intel Xeon)."]}